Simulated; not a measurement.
{"formula": "Cu5PuBr12", "space_group": "C2/m", "property": "orbital make-up of the electronic states", "method": {"name": "r²SCAN+U+rVV10 (U = 3 eV on Cu), with Löwdin's projections of the states", "program": "our DFT code", "known_error": "In our tests on eleven compounds of Cr to Ni, VASP's U, which acts on other orbitals than our DFT code's, gave the d states 1 to 9 points more of the valence edge, in one made the lowest empty state another band's, and moved the d states' centre up by up to 0.4 eV and the anion's p down by up to 0.6 in the five where those were compared, while another choice of orbitals often changes a share by 10 to 60% of itself."}, "notes": ["Our DFT code projects the states on free atoms' orbitals, made orthogonal by Löwdin's method, and our own script averages over energy, so counts and shares are approximate.", "A shell's centre is the mean energy of the middle 80% of its filled states, over all its element's atoms, and its marks are the means around their 10% and 90% points. Its count includes its share of the bonds, so a formally empty shell has one too.", "Energies are from the Fermi level, and states are counted down to −12 eV, or −17 for Pu 6d and Br 4p. A shell may have gaps between its marks, so its centre is a mean and needn't be a level. Weight in a distant band can pull a mark far out, and the centre too.", "The U lowers the filled states of the shell that it acts on and raises the empty ones, so these figures depend on its size.", "In reality the 5f states of Pu are much changed by spin–orbit coupling and by correlation, which are left out, so their figures are only a rough guide.", "Densities of states are of both spins, and are converged to about 5%, except beside narrow peaks and in dips. Those at the Fermi level are averaged over about 0.1 eV, so beside a steep edge they take in its tail.", "The rest of the states lies in shells that aren't named, such as most elements' outer s, or in no orbital, as between the atoms. Most metals' empty p shells aren't projected on, so their neighbours' counts and shares take in part of that weight.", "The d shell of Pu is wide enough to take in part of the neighbours' states, so its weight in the filled states and at the Fermi level can be too high.", "These states are calculated without spin–orbit coupling, which would split Br 4p.", "The remaining notes are on the crystal's structure and ground state.", "A partly filled 5f shell has several states in r²SCAN, and a calculation can end in one that is up to 0.1 eV per atom above the lowest, with another gap and another ranking of the magnetic orders.", "r²SCAN puts the filled 5f levels of plutonium too high and the empty ones too low, which can close a gap, and then makes its magnetic order unreliable.", "The ground state's two gaps alone don't show whether spin–orbit coupling has inverted the bands.", "r²SCAN+U+rVV10 can choose the wrong magnetic order, or give one to a crystal that really has none."], "caution": "The crystal's structure or ground state is in some doubt; see the notes after the results.", "values": {"filled_shells": {"Cu 3d": {"electrons_per_atom": 9.6, "centre_eV": -3.24, "lower_mark_eV": -5.1, "upper_mark_eV": -1.3}, "Pu 6d": {"electrons_per_atom": 2.2, "centre_eV": null, "lower_mark_eV": null, "upper_mark_eV": -2.2}, "Pu 5f": {"electrons_per_atom": 5.1, "centre_eV": -1.8, "lower_mark_eV": -3.0, "upper_mark_eV": -0.9}, "Br 4p": {"electrons_per_atom": 5.3, "centre_eV": -2.93, "lower_mark_eV": -4.8, "upper_mark_eV": -1.1}}, "states_at_the_fermi_level_per_eV_per_atom": 0.28, "mean_states_per_eV_per_atom_in_ranges_from_the_fermi_level": {"−1.5 to 0 eV": 0.69, "−0.3 to 0 eV": 0.22, "0 to 0.3 eV": 0.46, "0 to 1.5 eV": 0.22}, "shares_at_the_fermi_level_percent": {"Pu 5f": 41, "Br 4p": 33, "Cu 3d": 24, "the rest": 1}, "states_at_the_fermi_level_per_eV_per_atom_of_its_element": {"Cu 3d": 0.24, "Pu 6d": 0.017, "Pu 5f": 2.06, "Br 4p": 0.14}}, "structure": {"cell": {"a": 6.922, "b": 10.799, "c": 12.789, "beta": 104.61}, "sites": [["Cu", "2a", 0, 0, 0], ["Cu", "4g", 0, 0.3334, 0], ["Cu", "4h", 0, 0.1782, 0.5], ["Pu", "2d", 0, 0.5, 0.5], ["Br", "4i", 0.0968, 0, 0.382], ["Br", "4i", 0.3281, 0, 0.8825], ["Br", "8j", -0.1045, 0.3248, 0.6324], ["Br", "8j", 0.1724, 0.1664, 0.1167]], "relaxed_in": "r²SCAN+U+rVV10 (U = 3 eV on Cu)", "starting_structure": "a calculated one from the Alexandria database"}, "ground_state": {"method": "r²SCAN+U+rVV10", "program": "our DFT code", "energy_above_hull_meV_per_atom": 30, "magnetic_order": "ferromagnetic", "kind_of_order_is_decided_in_this_method": false}, "notes_on_the_results": {"notes": ["Part of Pu 6d lies far down, among the s bands, which pull its lower mark down to −15.2 eV, and can pull its centre too, which comes out at −5.97 eV, so neither is given as a value.", "Within 1.5 eV of the Fermi level the density of states, per eV and atom and averaged over about 0.1 eV, is highest (1.34) at the lower end of that range. Unaveraged, it is under 0.002, as in a gap or a very light band, from about +0.73 to +1.68 eV.", "The remaining notes are on the crystal's structure and ground state.", "The crystal's relaxation moved far from the starting structure.", "The ground state's moments on plutonium are the spins alone, without the orbital moments that spin–orbit coupling brings. The real moments on plutonium, and their order, may be quite different, or they may vanish.", "The magnetic order is undecided, since the lowest states are too close to rank with confidence.", "The electrons with a U may settle in several states, and this is the lowest that a search found in this cell.", "The crystal comes out as a metal with its U, which suits insulators: a U favours moments, and an order of charges or orbitals that would open a gap can be missed."]}, "run_times": {"this_property": ["Our DFT code, r²SCAN+U+rVV10 single point with density of states (18 atoms, 108 k-points, 864-point k-mesh for the density of states, spin-polarised): 15 min on 16 vCPUs (Intel Xeon)."]}}